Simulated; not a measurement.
{"formula": "BaSrYBiO6", "space_group": "P222", "property": "elastic stiffness", "method": {"name": "r²SCAN, from the stresses under small strains with the atoms relaxed, at 0 K", "program": "dft", "known_error": "In our tests of r²SCAN on semiconductors and insulators without moments, the bulk modulus was typically 6% from the measured one (167 crystals), and the shear modulus 4%, mostly too high (57)."}, "notes": ["The values leave out spin–orbit coupling.", "The remaining notes are on the crystal's structure and ground state.", "The gap in r²SCAN is typically 20 to 30% too narrow, by our tests."], "caution": "Some of these results are doubtful; see the notes after them.", "values": {"bulk_modulus_GPa": null, "shear_modulus_GPa": null, "young_modulus_GPa": null, "poisson_ratio": null, "elastically_stable": null, "elastic_constants_GPa": null, "density_g_per_cm3": 6.66}, "structure": {"cell": {"a": 8.522, "b": 8.535, "c": 8.487}, "sites": [["Ba", "1a", 0, 0, 0], ["Ba", "1b", 0.5, 0, 0], ["Ba", "1c", 0, 0.5, 0], ["Ba", "1g", 0, 0.5, 0.5], ["Sr", "1d", 0, 0, 0.5], ["Sr", "1e", 0.5, 0.5, 0], ["Sr", "1f", 0.5, 0, 0.5], ["Sr", "1h", 0.5, 0.5, 0.5], ["Y", "4u", 0.2517, 0.2498, 0.7479], ["Bi", "4u", 0.2523, 0.2496, 0.253], ["O", "4u", 0.0083, 0.2681, 0.2192], ["O", "4u", 0.2096, 0.214, 0.4929], ["O", "4u", 0.239, 0.0073, 0.2174], ["O", "4u", 0.2727, 0.4923, 0.2886], ["O", "4u", 0.2906, 0.2836, 0.0092], ["O", "4u", 0.493, 0.2285, 0.2957]], "relaxed_in": "r²SCAN", "starting_structure": "a calculated one from the Materials Project"}, "ground_state": {"method": "r²SCAN", "program": "dft", "energy_above_hull_meV_per_atom": 18, "magnetic_order": "none"}, "notes_on_the_results": {"notes": ["A strain of about 1% moves atoms by up to 0.80 Å, and that cell ends about 3 meV per atom below the relaxed crystal. So the crystal is unstable, or only a small barrier keeps it from a lower structure, and there are no reliable elastic constants. Atoms of the site O2, counting that element's sites in the structure's order, move furthest, one of them roughly along b, under the strain ε₁ = +1%, ε₄ = +1.5% (x along a and y in the plane of a and b).", "A linear fit to the stresses all the same gives, in GPa, C₁₁ = 235, C₁₂ = 87.8, C₁₃ = 79.8, C₂₂ = 224, C₂₃ = 78.2, C₃₃ = 229, C₄₄ = 55.1, C₅₅ = 61.7, C₆₆ = 54.2 (atoms relaxed under strains of about 1%, x along a and y in the plane of a and b). Hill's mean of those gives a bulk modulus of 131 GPa and a shear modulus of 63.1 GPa. These numbers may be far off, and don't count as results.", "That fit includes the lower structure's stress, so its numbers aren't this crystal's.", "The remaining notes are on the crystal's structure and ground state.", "Learned potentials relaxed some other structures of this formula and put them higher, and DFT didn't calculate them, so one may still be lower."]}, "run_times": {"this_property": ["r²SCAN relaxation in a fixed cell for the elastic constants, 6 runs (40 atoms, 36 k-points): from 45 s (5 steps) to 3.0 min (8 steps) on 16 vCPUs, summing to 11 min."]}}